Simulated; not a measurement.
{"subject": "4H-SiC with P on 1.56% of the Si sites (7.6×10²⁰ cm⁻³)", "series": ["Dopants on 1.56% of the Si sites of 4H-SiC (7.6×10²⁰ cm⁻³)", "P on Si in 4H-SiC"], "host": {"name": "4H-SiC", "space_group": "P6_3mc", "conventional_vectors_ang": {"a": [1.539, -2.665, 0.0], "b": [-3.078, 0.0, 0.0], "c": [0.0, 0.0, -10.077]}, "about": "Its lattice was relaxed beforehand in our DFT code, with r²SCAN.", "conduction_edge_at": "M", "valence_edge_at": "Γ"}, "cell": {"about": "One neutral dopant in a periodic cell with the undoped lattice, so the dopants form an ordered array, all of them substitutional, with no pairs, clusters or compensating defects. It doesn't show whether so much can be dissolved, or how much of it would be active in a real sample. In particular, one neutral dopant can't form a negative DX centre by taking another's electron.", "formula": "Si63C64P", "nearest_dopants_apart_ang": 10.1, "vectors_ang": [[0.0, 0.0, 10.077], [12.311, 0.0, 0.0], [-6.156, 10.662, 0.0]]}, "structure": {"method": "r²SCAN in VASP 6.6.1 (our patched build), on a k-mesh of 3×3×3, through Γ, with our own optimiser. PBEsol first relaxed 12 starts with no symmetry in a cell of 72 atoms: the dopant on each of the 2 distinct sites, and on the best one or two, with its neighbours moved out or in, with a bond broken in either of two ways, and shaken. r²SCAN then relaxed the lowest few there, each with the symmetry that it nearly had, and the best once more with no symmetry and a bond stretched. The lowest, and up to three others that might be lower at this concentration, were then relaxed in this cell. A form with less symmetry is taken only if it's lower by about 0.03 eV. In r²SCAN, a dopant whose valence differs from the replaced atom's began with a moment, and unless one is given lost it, or was lower without it. A hybrid's own relaxation, which wasn't run, might trap a carrier that this leaves free.", "site": "Si 2a, beside 4 C (quasi-cubic)", "point_group": "3m", "keeps_the_site's_symmetry": true, "dopant's_move_ang": 0.0, "bonds_ang": ["C 1.822", "C 1.822", "C 1.822", "C 1.825"], "the_replaced_atom's_bonds_ang": ["C 1.883", "C 1.883", "C 1.883", "C 1.889"], "atoms_near_the_dopant_ang": ["P 0.000 0.000 0.000", "C 0.000 -1.718 -0.605", "C -1.488 0.859 -0.605", "C 1.488 0.859 -0.605", "C 0.000 0.000 1.825", "Si -1.530 2.678 0.011", "Si 1.554 -2.664 0.011", "Si 3.084 -0.014 0.011", "Si 1.530 2.678 0.011", "Si -3.084 -0.014 0.011", "Si -1.554 -2.664 0.011", "Si -1.554 -0.897 2.510", "Si 1.554 -0.897 2.510", "Si 0.000 1.795 2.510", "Si 0.000 -1.769 -2.534", "Si -1.532 0.884 -2.534", "Si 1.532 0.884 -2.534", "C 0.000 0.000 -3.161", "C 3.080 -1.778 -0.624", "C 0.000 3.556 -0.624", "C -3.080 -1.778 -0.624", "C -1.540 2.667 1.889", "C 1.539 -2.667 1.889", "C 3.080 0.001 1.889", "C 1.540 2.667 1.889", "C -3.080 0.001 1.889", "C -1.539 -2.667 1.889"], "other_forms": [{"energy_over_it_eV": 0.04, "site": "Si 2b, beside 4 C (hexagonal)", "point_group": "3m", "keeps_the_site's_symmetry": true, "dopant's_move_ang": 0.01, "bonds_ang": ["C 1.824", "C 1.824", "C 1.824", "C 1.835"]}], "notes": ["Another site or form lies close, and the other methods might prefer it."]}, "lattice_strain": {"method": "r²SCAN in VASP 6.6.1 (our patched build): the doped cell's stress, less the undoped cell's and corrected for the plane waves' cutoff and the forces left on its atoms, over the host's stiffness. This is the strain that would free the cell, to first order, averaged over the dopant's orientations. It includes the free carriers' own effect. The bands below are at the undoped lattice, and the gap's further change is the undoped host's under this strain, in r²SCAN.", "known_error": "Against measured lattices, for 17 dopants in Si, Ge, diamond, GaAs, GaSb and two oxides, the median error in the strain over the dopants' density was 0.25 Å³, or 9%, with every sign right, which passed our check. In those oxides, Nb's in SrTiO₃ was 1% too large, and Sn's in In₂O₃ 37% too small. It has no layered host.", "mean_linear_strain_percent": -0.047, "by_axis_percent": {"across c": -0.049, "along c": -0.043}, "linear_strain_over_the_dopants'_density_ang3": -0.63, "gap's_further_change_eV": 0.0}, "bands": {"method": "Each method is a self-consistent run in VASP 6.6.1 (our patched build) on the structure above, with a Gaussian smearing of 0.08 eV and no spin–orbit coupling. Our own script unfolds its orbitals by projecting them on the host's Bloch states. A doped cell's band edge is where most of the weight of the host's edge state has gone, so the dopant's own states may lie in the gap beyond it. Where the dopant splits degenerate states, an edge or valley is the mean of those that fold onto one k-point of the cell. Changes are from the same cell with no dopant, and an edge's own shift is against the mean potential at the cores of the host's atoms beyond the dopant's neighbours. A share on an atom is that of the weight within all the atoms' spheres. Carriers count as free where over half of their orbital (or 35%, if that gives a whole number of them) lies on the host's few states nearest the edge, or nearly all on its nearest dozen, and the edge itself holds some. Two filled orbitals that share one such state evenly count as one. The plane waves reach 430 eV, with the PAW files C_GW, P_GW and Si_GW. The undoped host's Fermi surface for that many carriers comes from fine k-meshes of its primitive cell, in the same method, at 0 K, and gives the rigid bands' values. The unfolded band's shift and slope at 2 pairs of k-points then give the values with the dopant, and those with the same carriers in a uniform background in its place. Those points lie away from the array's Bragg planes, on HSE06's surface for the nearest of 0.5, 1, 2 or 3 carriers in the cell. An ordered array also slows an orbital just by mixing in the host's states that it folds nearby, as a random alloy wouldn't. So the slope is divided by that which the same mixture of up to 14 of the nearest would have in the rigid bands. The Fermi level and the edges keep the array's repulsion between those states, except among nearly level ones, whose mean is taken. The optical mass is ne²/ε₀ωp², with ωp unscreened, so a measured plasma edge lies lower by about √ε∞. It has no enhancement by phonons. None of these functionals has the carriers' dynamical screening, which narrows a real doped crystal's gap, and only the hybrid has part of their exchange. The array folds host states near the conduction edge onto each other, and the dopant's self-consistent potential mixes them. The scattering potential is the root-mean-square matrix element between those that first become nearly level, about 0.00 eV from the edge and 1.18 Å⁻¹ apart, times the cell's volume. Where a second band is nearly level at the same wavevector, the mean includes the element with it too, which may be zero by symmetry. In the Born approximation the rate of scattering between them goes as its square. It isn't a mobility, and says nothing of scattering between other states. It's left out where the dopant mixes them strongly with further levels.", "known_error": "The masses missed our check against measured plasma energies: for 10 pairs of host and dopant, HSE06's median error was 32%, and the meta-GGAs' 19 to 34%. In HSE06, Mo in In₂O₃ got no mass, and counts as a miss. P in Ge was within 1%, Sn in In₂O₃ about 10% too light, C in GaAs 45% too heavy, and Nb in SrTiO₃ 65% too light. Two labs' masses for Al in ZnO themselves differ by a factor of 1.8. The rise of the absorption edge, or of the Fermi level over the valence edge, missed our check: for 10 donors in oxides and GaN, HSE06's was always above the measured one, by a median of 0.24 eV, or 82%, and the meta-GGAs' by 0.23 to 0.29 eV. It had the right order in 39 of the 41 pairs of one lab's samples that differ by over 0.05 eV. The gap's narrowing by carriers missed our check: for Si in β-Ga₂O₃ and Zn in GaAs, HSE06 gave only about 12% of that inferred from measurements, and the meta-GGAs about 5%. In our tests on F in ZnO and Al in Si, a cutoff of 620 eV with finer grids moved the meta-GGAs' change of gap, Fermi level and mass by at most 1%. For Al in 54 atoms of Si, a finer k-mesh moved HSE06's by 3%, 1% and under 1%. The array's shape matters. For 147 dopants in two shapes of cell, scaled to one concentration, r²SCAN's change of gap differed by a median of 0.012 eV (28% of it), and for one in ten by over 0.04 eV, or more than its own size. Between two shapes of cell, for 120 donors and acceptors in r²SCAN, the dopant's effect on the Fermi level differed by a median of 0.006 eV (2% of its depth), and for one in ten by over 0.04 eV (9%). Its effect on the mass differed by under 4% of the mass for nine in ten.", "HSE06, a screened hybrid": {"k_mesh": "2×2×2, shifted off Γ", "spin": "It was run without spin.", "outcome": "Each dopant gives 1 free electron to the host's conduction band, or 7.6×10²⁰ cm⁻³.", "undoped_gap_eV": 3.136, "gap_change_eV": -0.034, "conduction_edge": {"shift_eV": -0.055, "weight_kept_percent": 96, "on_the_dopant_percent": 2.6, "split_between": [{"shift_eV": -0.088, "weight_percent": 33}, {"shift_eV": -0.039, "weight_percent": 64}]}, "valence_edge": {"shift_eV": -0.021, "weight_kept_percent": 98, "on_the_dopant_percent": 0.3}, "free_electrons": {"with_the_dopant": {"fermi_level_above_the_conduction_edge_eV": 0.271, "fermi_level_above_the_valence_edge_eV": 3.372, "optical_mass_in_electron_masses": 0.427, "unscreened_plasma_energy_eV": 1.56}, "undoped_in_a_uniform_background": {"gap_change_eV": -0.026, "fermi_level_above_the_conduction_edge_eV": 0.291, "optical_mass_in_electron_masses": 0.407, "unscreened_plasma_energy_eV": 1.6}, "undoped_with_rigid_bands": {"fermi_level_above_the_conduction_edge_eV": 0.288, "optical_mass_in_electron_masses": 0.411, "optical_mass_by_axis": {"across c": 0.364, "along c": 0.557}, "unscreened_plasma_energy_eV": 1.59, "states_at_the_fermi_level_per_eV_cm3": 5.6e+21}}, "band_at_the_fermi_surface": {"slope_over_the_undoped_band's": 0.96, "at_each_pair_of_k_points": [0.94, 0.98], "with_only_the_seven_nearest_put_down_to_the_array": 0.95, "with_the_array's_own_slowing": 0.96, "weight_kept_percent": 97, "on_the_dopant_percent": 4.2, "mostly_in_its_shell": "p", "on_the_replaced_atom_when_undoped_percent": 1.0}, "scattering_potential_for_electrons_eV_ang3": 22.0}, "r²SCAN, a meta-GGA": {"k_mesh": "4×4×4, shifted off Γ", "spin": "It was run without spin.", "outcome": "Each dopant gives 1 free electron to the host's conduction band, or 7.6×10²⁰ cm⁻³.", "undoped_gap_eV": 2.605, "gap_change_eV": -0.022, "conduction_edge": {"shift_eV": -0.044, "weight_kept_percent": 96, "on_the_dopant_percent": 2.8, "split_between": [{"shift_eV": -0.071, "weight_percent": 33}, {"shift_eV": -0.03, "weight_percent": 63}]}, "valence_edge": {"shift_eV": -0.022, "weight_kept_percent": 98, "on_the_dopant_percent": 0.3}, "free_electrons": {"with_the_dopant": {"fermi_level_above_the_conduction_edge_eV": 0.27, "fermi_level_above_the_valence_edge_eV": 2.853, "optical_mass_in_electron_masses": 0.441, "unscreened_plasma_energy_eV": 1.54}, "undoped_in_a_uniform_background": {"gap_change_eV": -0.006, "fermi_level_above_the_conduction_edge_eV": 0.29, "optical_mass_in_electron_masses": 0.419, "unscreened_plasma_energy_eV": 1.58}, "undoped_with_rigid_bands": {"fermi_level_above_the_conduction_edge_eV": 0.29, "optical_mass_in_electron_masses": 0.419, "optical_mass_by_axis": {"across c": 0.374, "along c": 0.554}, "unscreened_plasma_energy_eV": 1.58, "states_at_the_fermi_level_per_eV_cm3": 5.7e+21}, "rigid_bands'_change_with_spin_orbit_coupling": {"fermi_level's_depth_eV": 0.0, "optical_mass_percent": 0}}, "band_at_the_fermi_surface": {"slope_over_the_undoped_band's": 0.95, "at_each_pair_of_k_points": [0.92, 0.97], "with_only_the_seven_nearest_put_down_to_the_array": 0.94, "with_the_array's_own_slowing": 0.94, "weight_kept_percent": 97, "on_the_dopant_percent": 4.4, "mostly_in_its_shell": "p", "on_the_replaced_atom_when_undoped_percent": 0.9}, "scattering_potential_for_electrons_eV_ang3": 18.0}, "TASK, a meta-GGA made for band gaps": {"k_mesh": "4×4×4, shifted off Γ", "spin": "It was run without spin.", "outcome": "Each dopant gives 1 free electron to the host's conduction band, or 7.6×10²⁰ cm⁻³.", "undoped_gap_eV": 2.955, "gap_change_eV": -0.036, "conduction_edge": {"shift_eV": -0.059, "weight_kept_percent": 97, "on_the_dopant_percent": 2.8, "split_between": [{"shift_eV": -0.091, "weight_percent": 33}, {"shift_eV": -0.042, "weight_percent": 64}]}, "valence_edge": {"shift_eV": -0.023, "weight_kept_percent": 98, "on_the_dopant_percent": 0.3}, "free_electrons": {"with_the_dopant": {"fermi_level_above_the_conduction_edge_eV": 0.311, "fermi_level_above_the_valence_edge_eV": 3.231, "optical_mass_in_electron_masses": 0.424, "unscreened_plasma_energy_eV": 1.57}, "undoped_in_a_uniform_background": {"gap_change_eV": -0.02, "fermi_level_above_the_conduction_edge_eV": 0.337, "optical_mass_in_electron_masses": 0.406, "unscreened_plasma_energy_eV": 1.6}, "undoped_with_rigid_bands": {"fermi_level_above_the_conduction_edge_eV": 0.336, "optical_mass_in_electron_masses": 0.406, "optical_mass_by_axis": {"across c": 0.372, "along c": 0.494}, "unscreened_plasma_energy_eV": 1.6, "states_at_the_fermi_level_per_eV_cm3": 5.2e+21}}, "band_at_the_fermi_surface": {"slope_over_the_undoped_band's": 0.96, "at_each_pair_of_k_points": [0.92, 0.98], "with_only_the_seven_nearest_put_down_to_the_array": 0.94, "with_the_array's_own_slowing": 0.95, "weight_kept_percent": 96, "on_the_dopant_percent": 4.4, "mostly_in_its_shell": "p", "on_the_replaced_atom_when_undoped_percent": 0.9}, "scattering_potential_for_electrons_eV_ang3": 21.0}, "LAK, a meta-GGA made for gaps and bonding": {"k_mesh": "4×4×4, shifted off Γ", "spin": "It was run without spin.", "outcome": "Each dopant gives 1 free electron to the host's conduction band, or 7.6×10²⁰ cm⁻³.", "undoped_gap_eV": 3.008, "gap_change_eV": -0.037, "conduction_edge": {"shift_eV": -0.059, "weight_kept_percent": 95, "on_the_dopant_percent": 3.2, "split_between": [{"shift_eV": -0.088, "weight_percent": 32}, {"shift_eV": -0.043, "weight_percent": 62}]}, "valence_edge": {"shift_eV": -0.022, "weight_kept_percent": 98, "on_the_dopant_percent": 0.3}, "free_electrons": {"with_the_dopant": {"fermi_level_above_the_conduction_edge_eV": 0.264, "fermi_level_above_the_valence_edge_eV": 3.235, "optical_mass_in_electron_masses": 0.454, "unscreened_plasma_energy_eV": 1.52}, "undoped_in_a_uniform_background": {"gap_change_eV": -0.019, "fermi_level_above_the_conduction_edge_eV": 0.285, "optical_mass_in_electron_masses": 0.43, "unscreened_plasma_energy_eV": 1.56}, "undoped_with_rigid_bands": {"fermi_level_above_the_conduction_edge_eV": 0.284, "optical_mass_in_electron_masses": 0.432, "optical_mass_by_axis": {"across c": 0.387, "along c": 0.563}, "unscreened_plasma_energy_eV": 1.55, "states_at_the_fermi_level_per_eV_cm3": 5.8e+21}}, "band_at_the_fermi_surface": {"slope_over_the_undoped_band's": 0.95, "at_each_pair_of_k_points": [0.92, 0.97], "with_only_the_seven_nearest_put_down_to_the_array": 0.93, "with_the_array's_own_slowing": 0.94, "weight_kept_percent": 97, "on_the_dopant_percent": 4.9, "mostly_in_its_shell": "p", "on_the_replaced_atom_when_undoped_percent": 1.0}, "scattering_potential_for_electrons_eV_ang3": 20.0}, "agreement": "The methods agree on the number of free carriers. At the undoped lattice the gap narrows in HSE06, r²SCAN, TASK and LAK. Against the rigid bands', the optical mass changes by no more than 8% in HSE06, r²SCAN, TASK and LAK."}, "run_times": ["PBEsol relaxation of a doped cell in VASP, 12 runs (72 atoms): 176 to 496 s each on 8 vCPUs (AMD EPYC, Intel Xeon).", "r²SCAN relaxation of a doped cell in VASP, 5 runs (72 to 128 atoms): 605 to 1,902 s each on 32 vCPUs (AMD EPYC).", "r²SCAN bands of the doped cell in VASP (128 atoms): 1,017 s on 32 vCPUs (AMD EPYC).", "r²SCAN stress of the doped cell in VASP (128 atoms): 924 s on 32 vCPUs (AMD EPYC).", "r²SCAN stress of the undoped cell in VASP (128 atoms): 677 s on 32 vCPUs (AMD EPYC).", "r²SCAN bands of the undoped cell in VASP (128 atoms): 882 s on 32 vCPUs (AMD EPYC).", "r²SCAN bands of the undoped cell with carriers in a uniform background in VASP (128 atoms): 900 s on 32 vCPUs (AMD EPYC).", "TASK bands of the doped cell in VASP (128 atoms): 965 s on 32 vCPUs (Intel Xeon).", "TASK bands of the undoped cell in VASP (128 atoms): 765 s on 32 vCPUs (AMD EPYC).", "TASK bands of the undoped cell with carriers in a uniform background in VASP (128 atoms): 817 s on 32 vCPUs (AMD EPYC).", "LAK bands of the doped cell in VASP (128 atoms): 877 s on 32 vCPUs (AMD EPYC).", "LAK bands of the undoped cell in VASP (128 atoms): 744 s on 32 vCPUs (Intel Xeon).", "LAK bands of the undoped cell with carriers in a uniform background in VASP (128 atoms): 855 s on 32 vCPUs (AMD EPYC).", "HSE06 bands of the doped cell in VASP (128 atoms): 4,061 s on 32 vCPUs (AMD EPYC).", "HSE06 bands of the undoped cell in VASP (128 atoms): 5,577 s on 32 vCPUs (AMD EPYC).", "HSE06 bands of the undoped cell with carriers in a uniform background in VASP (128 atoms): 6,717 s on 32 vCPUs (AMD EPYC)."]}